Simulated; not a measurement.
{"material": "amorphous Nd₀.₆Ta₀.₄O₁.₁₆N₀.₅ on GaN", "family": "amorphous insulators on GaN and silicon carbide", "design": {"channel": "GaN", "host": "Nd", "guest": "Ta", "share": 0.4, "nitrogen": 0.3}, "what": "one periodic stack of amorphous Nd₀.₆Ta₀.₄O₁.₁₆N₀.₅ and GaN(0001), with two interfaces", "formula": "Ga120Nd24Ta16H18N142O52", "method": "Quenched from the melt with the learned potential PET-MAD, and partly relaxed in r²SCAN (our DFT code) with the channel's inner planes held. The barriers use this stack's line-up, HSE06 edges for the channel, and dielectric-dependent PBE0 edges for the vibrating glass. The channel is two mirrored halves, whose backs are capped with hydrogen and face each other across a gap.", "check_against_measurements": {"summary": "Barriers for holes were compared with 18 photoemission values from three groups, mostly of simple oxides on GaN. A change of insulator within one group's values was 0.63 eV off, against 1.03 eV for predicting no change, but among the metal oxides alone it was hardly better than predicting no change. Barriers for electrons failed the same check (1.6 eV off, no better than no change), and oxynitrides, the interface's own dipole and the other properties are unchecked.", "properties": {"barrier for holes": {"bar": "missed, with an error in a change of 0.63 eV, where 0.5 was allowed and predicting no change gives 1.03", "least_change_taken_as_resolved": "0.65 eV"}}, "failed": {"barrier for electrons": "an error in a change of 1.63 eV, against a bar of 0.50 and 1.60 for predicting no change"}}, "known_limit": "Against 12 measured cases on GaN and SiC, ten of this method's conduction edges were within about 0.8 eV, as often high as low. MgO's was about 3 eV too low, and that of an oxide of Al and Ti 1.5 eV too high. So a change in the barrier for electrons between insulators was no better than predicting none. Where our DFT code holds a lanthanide's 4f shell in the core, it uses pslibrary's PAW files with an added f projector. That projector was set by agreement with VASP, so a repeat in VASP isn't wholly independent.", "caveats": ["The learned potential treated Nd as La. DFT has Nd with its 4f shell in the core, so the edges leave out any 4f levels.", "By our own rule, a cell is partly crystallised if its cations' strongest Bragg peak is over half a perfect crystal's. Glassy ones have 0.15 to 0.4 of it, and some lie between.", "The hybrid's gaps of these glasses can miss those of real films by about 2 eV either way. Silica's is 9.9 eV against a measured 8.9 (Afanas'ev and Stesmans, 2000), and MgO's barriers on GaN are 2.3 eV for holes and 0.1 for electrons, against a measured 1.2 and 2.8 (Supardan and colleagues, 2019)."], "quench_ps": 13.8, "partly_crystallised": false, "strongest_bragg_peak_of_the_cations": 0.251, "barriers_ev": {"electrons": 1.365, "holes": -0.332}, "r2scan_gap_at_one_k_point_ev": 1.454, "largest_force_left_ev_angstrom": 0.45, "structure_from_learned_potential": {"lattice_angstrom": [[9.567, 5.524, 0.0], [-9.567, 5.524, 0.0], [0.0, 0.0, 48.494]], "sites_fractional": [["Ga", 0.0155, 0.5182, 0.5764], ["Ga", 0.1551, 0.8141, 0.5773], ["Ga", 0.9997, 0.0048, 0.5792], ["Ga", 0.1666, 0.3315, 0.5804], ["Ga", 0.3395, 0.6632, 0.5781], ["Ga", 0.3286, 0.1613, 0.5803], ["Ga", 0.4992, 0.4949, 0.5701], ["Ga", 0.6696, 0.8381, 0.5788], ["Ga", 0.4948, 0.9924, 0.5831], ["Ga", 0.6569, 0.3239, 0.5799], ["Ga", 0.8351, 0.6645, 0.5718], ["Ga", 0.8341, 0.1818, 0.5793], ["N", 0.1811, 0.6694, 0.5618], ["N", 0.326, 0.9901, 0.5677], ["N", 0.1659, 0.1657, 0.5653], ["N", 0.3331, 0.4945, 0.5645], ["N", 0.5027, 0.833, 0.5657], ["N", 0.4958, 0.3266, 0.5646], ["N", 0.6678, 0.6665, 0.5656], ["N", 0.8349, 0.0084, 0.5667], ["N", 0.6577, 0.1605, 0.5662], ["N", 0.8317, 0.4946, 0.5662], ["N", 0.9982, 0.8351, 0.5654], ["N", 0.0066, 0.3436, 0.5656], ["Ga", 0.1687, 0.6671, 0.523], ["Ga", 0.3337, 0.9988, 0.5263], ["Ga", 0.1673, 0.1672, 0.5254], ["Ga", 0.3302, 0.4991, 0.524], ["Ga", 0.4997, 0.8343, 0.5256], ["Ga", 0.4992, 0.3296, 0.524], ["Ga", 0.6669, 0.6687, 0.5233], ["Ga", 0.8341, 0.0021, 0.5256], ["Ga", 0.6648, 0.1644, 0.5258], ["Ga", 0.8327, 0.4966, 0.5244], ["Ga", 0.0023, 0.8364, 0.5241], ["Ga", 0.0013, 0.3341, 0.5252], ["N", 0.0, 0.5, 0.5118], ["N", 0.1667, 0.8333, 0.5118], ["N", 0.0, 0.0, 0.5118], ["N", 0.1667, 0.3333, 0.5118], ["N", 0.3333, 0.6667, 0.5118], ["N", 0.3333, 0.1667, 0.5118], ["N", 0.5, 0.5, 0.5118], ["N", 0.6667, 0.8333, 0.5118], ["N", 0.5, 0.0, 0.5118], ["N", 0.6667, 0.3333, 0.5118], ["N", 0.8333, 0.6667, 0.5118], ["N", 0.8333, 0.1667, 0.5118], ["Ga", 0.0, 0.5, 0.4715], ["Ga", 0.1667, 0.8333, 0.4715], ["Ga", 0.0, 0.0, 0.4715], ["Ga", 0.1667, 0.3333, 0.4715], ["Ga", 0.3333, 0.6667, 0.4715], ["Ga", 0.3333, 0.1667, 0.4715], ["Ga", 0.5, 0.5, 0.4715], ["Ga", 0.6667, 0.8333, 0.4715], ["Ga", 0.5, 0.0, 0.4715], ["Ga", 0.6667, 0.3333, 0.4715], ["Ga", 0.8333, 0.6667, 0.4715], ["Ga", 0.8333, 0.1667, 0.4715], ["N", 0.1667, 0.6667, 0.4583], ["N", 0.3333, 1.0, 0.4583], ["N", 0.1667, 0.1667, 0.4583], ["N", 0.3333, 0.5, 0.4583], ["N", 0.5, 0.8333, 0.4583], ["N", 0.5, 0.3333, 0.4583], ["N", 0.6667, 0.6667, 0.4583], ["N", 0.8333, 1.0, 0.4583], ["N", 0.6667, 0.1667, 0.4583], ["N", 0.8333, 0.5, 0.4583], ["N", 0.0, 0.8333, 0.4583], ["N", 1.0, 0.3333, 0.4583], ["Ga", 0.1667, 0.6667, 0.4179], ["Ga", 0.3333, 1.0, 0.4179], ["Ga", 0.1667, 0.1667, 0.4179], ["Ga", 0.3333, 0.5, 0.4179], ["Ga", 0.5, 0.8333, 0.4179], ["Ga", 0.5, 0.3333, 0.4179], ["Ga", 0.6667, 0.6667, 0.4179], ["Ga", 0.8333, 1.0, 0.4179], ["Ga", 0.6667, 0.1667, 0.4179], ["Ga", 0.8333, 0.5, 0.4179], ["Ga", 0.0, 0.8333, 0.4179], ["Ga", 1.0, 0.3333, 0.4179], ["N", 0.0, 0.5, 0.4047], ["N", 0.1667, 0.8333, 0.4047], ["N", 0.0, 0.0, 0.4047], ["N", 0.1667, 0.3333, 0.4047], ["N", 0.3333, 0.6667, 0.4047], ["N", 0.3333, 0.1667, 0.4047], ["N", 0.5, 0.5, 0.4047], ["N", 0.6667, 0.8333, 0.4047], ["N", 0.5, 0.0, 0.4047], ["N", 0.6667, 0.3333, 0.4047], ["N", 0.8333, 0.6667, 0.4047], ["N", 0.8333, 0.1667, 0.4047], ["Ga", 0.0, 0.5, 0.3644], ["Ga", 0.1667, 0.8333, 0.3644], ["Ga", 0.0, 0.0, 0.3644], ["Ga", 0.1667, 0.3333, 0.3644], ["Ga", 0.3333, 0.6667, 0.3644], ["Ga", 0.3333, 0.1667, 0.3644], ["Ga", 0.5, 0.5, 0.3644], ["Ga", 0.6667, 0.8333, 0.3644], ["Ga", 0.5, 0.0, 0.3644], ["Ga", 0.6667, 0.3333, 0.3644], ["Ga", 0.8333, 0.6667, 0.3644], ["Ga", 0.8333, 0.1667, 0.3644], ["N", 0.1667, 0.6667, 0.3512], ["N", 0.3333, 1.0, 0.3512], ["N", 0.1667, 0.1667, 0.3512], ["N", 0.3333, 0.5, 0.3512], ["N", 0.5, 0.8333, 0.3512], ["N", 0.5, 0.3333, 0.3512], ["N", 0.6667, 0.6667, 0.3512], ["N", 0.8333, 1.0, 0.3512], ["N", 0.6667, 0.1667, 0.3512], ["N", 0.8333, 0.5, 0.3512], ["N", 0.0, 0.8333, 0.3512], ["N", 1.0, 0.3333, 0.3512], ["H", 0.3333, 1.0, 0.3301], ["H", 0.1667, 0.1667, 0.3301], ["H", 0.3333, 0.5, 0.3301], ["H", 0.5, 0.8333, 0.3301], ["H", 0.6667, 0.6667, 0.3301], ["H", 0.6667, 0.1667, 0.3301], ["H", 0.8333, 0.5, 0.3301], ["H", 0.0, 0.8333, 0.3301], ["H", 1.0, 0.3333, 0.3301], ["Ga", 0.0015, 0.5005, 0.9983], ["Ga", 0.1748, 0.8344, 0.9999], ["Ga", 0.0016, 0.0077, 0.0018], ["Ga", 0.1704, 0.3358, 0.9977], ["Ga", 0.3396, 0.6675, 0.9982], ["Ga", 0.3315, 0.1662, 0.0015], ["Ga", 0.5059, 0.4996, 0.9973], ["Ga", 0.6764, 0.8333, 0.9986], ["Ga", 0.5043, 0.9971, 0.0027], ["Ga", 0.6574, 0.3218, 0.9977], ["Ga", 0.8349, 0.6711, 0.0115], ["Ga", 0.8343, 0.1689, 0.999], ["N", 0.1701, 0.6661, 0.0121], ["N", 0.3362, 0.9995, 0.0138], ["N", 0.1678, 0.1712, 0.0142], ["N", 0.3394, 0.502, 0.0118], ["N", 0.5061, 0.8296, 0.0129], ["N", 0.5008, 0.3322, 0.0132], ["N", 0.6659, 0.6667, 0.0151], ["N", 0.8334, 0.0027, 0.014], ["N", 0.6685, 0.1673, 0.0137], ["N", 0.8302, 0.4973, 0.0121], ["N", 0.0077, 0.8383, 0.0125], ["N", 0.0011, 0.3354, 0.0121], ["Ga", 0.1677, 0.666, 0.053], ["Ga", 0.3342, 0.0006, 0.054], ["Ga", 0.1675, 0.1689, 0.0539], ["Ga", 0.334, 0.5, 0.0524], ["Ga", 0.5005, 0.8317, 0.0533], ["Ga", 0.5007, 0.334, 0.0531], ["Ga", 0.6622, 0.6664, 0.055], ["Ga", 0.8322, 0.0004, 0.0537], ["Ga", 0.6676, 0.1672, 0.0537], ["Ga", 0.8326, 0.4952, 0.054], ["Ga", 0.0046, 0.8376, 0.0548], ["Ga", 0.0006, 0.3328, 0.0527], ["N", 0.0, 0.5, 0.0668], ["N", 0.1667, 0.8333, 0.0668], ["N", 0.0, 0.0, 0.0668], ["N", 0.1667, 0.3333, 0.0668], ["N", 0.3333, 0.6667, 0.0668], ["N", 0.3333, 0.1667, 0.0668], ["N", 0.5, 0.5, 0.0668], ["N", 0.6667, 0.8333, 0.0668], ["N", 0.5, 0.0, 0.0668], ["N", 0.6667, 0.3333, 0.0668], ["N", 0.8333, 0.6667, 0.0668], ["N", 0.8333, 0.1667, 0.0668], ["Ga", 0.0, 0.5, 0.1071], ["Ga", 0.1667, 0.8333, 0.1071], ["Ga", 0.0, 0.0, 0.1071], ["Ga", 0.1667, 0.3333, 0.1071], ["Ga", 0.3333, 0.6667, 0.1071], ["Ga", 0.3333, 0.1667, 0.1071], ["Ga", 0.5, 0.5, 0.1071], ["Ga", 0.6667, 0.8333, 0.1071], ["Ga", 0.5, 0.0, 0.1071], ["Ga", 0.6667, 0.3333, 0.1071], ["Ga", 0.8333, 0.6667, 0.1071], ["Ga", 0.8333, 0.1667, 0.1071], ["N", 0.1667, 0.6667, 0.1203], ["N", 0.3333, 1.0, 0.1203], ["N", 0.1667, 0.1667, 0.1203], ["N", 0.3333, 0.5, 0.1203], ["N", 0.5, 0.8333, 0.1203], ["N", 0.5, 0.3333, 0.1203], ["N", 0.6667, 0.6667, 0.1203], ["N", 0.8333, 1.0, 0.1203], ["N", 0.6667, 0.1667, 0.1203], ["N", 0.8333, 0.5, 0.1203], ["N", 0.0, 0.8333, 0.1203], ["N", 1.0, 0.3333, 0.1203], ["Ga", 0.1667, 0.6667, 0.1607], ["Ga", 0.3333, 1.0, 0.1607], ["Ga", 0.1667, 0.1667, 0.1607], ["Ga", 0.3333, 0.5, 0.1607], ["Ga", 0.5, 0.8333, 0.1607], ["Ga", 0.5, 0.3333, 0.1607], ["Ga", 0.6667, 0.6667, 0.1607], ["Ga", 0.8333, 1.0, 0.1607], ["Ga", 0.6667, 0.1667, 0.1607], ["Ga", 0.8333, 0.5, 0.1607], ["Ga", 0.0, 0.8333, 0.1607], ["Ga", 1.0, 0.3333, 0.1607], ["N", 0.0, 0.5, 0.1739], ["N", 0.1667, 0.8333, 0.1739], ["N", 0.0, 0.0, 0.1739], ["N", 0.1667, 0.3333, 0.1739], ["N", 0.3333, 0.6667, 0.1739], ["N", 0.3333, 0.1667, 0.1739], ["N", 0.5, 0.5, 0.1739], ["N", 0.6667, 0.8333, 0.1739], ["N", 0.5, 0.0, 0.1739], ["N", 0.6667, 0.3333, 0.1739], ["N", 0.8333, 0.6667, 0.1739], ["N", 0.8333, 0.1667, 0.1739], ["Ga", 0.0, 0.5, 0.2142], ["Ga", 0.1667, 0.8333, 0.2142], ["Ga", 0.0, 0.0, 0.2142], ["Ga", 0.1667, 0.3333, 0.2142], ["Ga", 0.3333, 0.6667, 0.2142], ["Ga", 0.3333, 0.1667, 0.2142], ["Ga", 0.5, 0.5, 0.2142], ["Ga", 0.6667, 0.8333, 0.2142], ["Ga", 0.5, 0.0, 0.2142], ["Ga", 0.6667, 0.3333, 0.2142], ["Ga", 0.8333, 0.6667, 0.2142], ["Ga", 0.8333, 0.1667, 0.2142], ["N", 0.1667, 0.6667, 0.2274], ["N", 0.3333, 1.0, 0.2274], ["N", 0.1667, 0.1667, 0.2274], ["N", 0.3333, 0.5, 0.2274], ["N", 0.5, 0.8333, 0.2274], ["N", 0.5, 0.3333, 0.2274], ["N", 0.6667, 0.6667, 0.2274], ["N", 0.8333, 1.0, 0.2274], ["N", 0.6667, 0.1667, 0.2274], ["N", 0.8333, 0.5, 0.2274], ["N", 0.0, 0.8333, 0.2274], ["N", 1.0, 0.3333, 0.2274], ["H", 0.3333, 1.0, 0.2485], ["H", 0.1667, 0.1667, 0.2485], ["H", 0.3333, 0.5, 0.2485], ["H", 0.5, 0.8333, 0.2485], ["H", 0.6667, 0.6667, 0.2485], ["H", 0.6667, 0.1667, 0.2485], ["H", 0.8333, 0.5, 0.2485], ["H", 0.0, 0.8333, 0.2485], ["H", 1.0, 0.3333, 0.2485], ["O", 0.7286, 0.0382, 0.6648], ["O", 0.2658, 0.7339, 0.9089], ["O", 0.0061, 0.0063, 0.6178], ["N", 0.1921, 0.9399, 0.6603], ["O", 0.8494, 0.2521, 0.6144], ["Nd", 0.5057, 0.1793, 0.654], ["O", 0.723, 0.5628, 0.9089], ["Ta", 0.082, 0.491, 0.6936], ["O", 0.9878, 0.5223, 0.9607], ["O", 0.3487, 0.1331, 0.7671], ["N", 0.4571, 0.7547, 0.665], ["O", 0.6739, 0.8266, 0.6165], ["O", 0.7141, 0.98, 0.7323], ["Ta", 0.0962, 0.6908, 0.8772], ["O", 0.1669, 0.3148, 0.6176], ["O", 0.081, 0.7888, 0.7928], ["Ta", 0.3776, 0.3932, 0.8721], ["Ta", 0.5932, 0.8963, 0.642], ["Ta", 0.7215, 0.0407, 0.8808], ["O", 0.1341, 0.6952, 0.6901], ["O", 0.6789, 0.7404, 0.7104], ["N", 0.4069, 0.9029, 0.7955], ["N", 0.6562, 0.3035, 0.9574], ["Nd", 0.2492, 0.2316, 0.7991], ["O", 0.9175, 0.6503, 0.859], ["Ta", 0.8605, 0.8825, 0.7225], ["O", 0.4919, 0.5677, 0.8564], ["Ta", 0.6488, 0.1413, 0.9382], ["Nd", 0.0527, 0.3945, 0.8413], ["O", 0.7097, 0.8718, 0.8668], ["Nd", 0.3773, 0.0492, 0.8678], ["O", 0.9803, 0.0706, 0.7369], ["O", 0.9619, 0.3929, 0.7921], ["N", 0.972, 0.7858, 0.7211], ["O", 0.5021, 0.3174, 0.8742], ["N", 0.2425, 0.1743, 0.8959], ["Ta", 0.1696, 0.0786, 0.6402], ["Nd", 0.8601, 0.4638, 0.6355], ["O", 0.3256, 0.631, 0.6148], ["O", 0.4179, 0.1598, 0.8215], ["O", 0.0105, 0.0711, 0.7993], ["Ta", 0.0274, 0.808, 0.683], ["N", 0.0278, 0.4978, 0.8828], ["Nd", 0.6206, 0.6018, 0.769], ["Ta", 0.0745, 0.1256, 0.8746], ["N", 0.9417, 0.0152, 0.9084], ["N", 0.6538, 0.9613, 0.9186], ["O", 0.9162, 0.1746, 0.865], ["O", 0.8287, 0.8238, 0.7616], ["Ta", 0.461, 0.0948, 0.7894], ["O", 0.4441, 0.6474, 0.7509], ["O", 0.5246, 0.0465, 0.698], ["Nd", 0.6773, 0.5262, 0.6936], ["Ta", 0.8283, 0.9993, 0.942], ["Nd", 0.2485, 0.7496, 0.6428], ["O", 0.7939, 0.3295, 0.8366], ["O", 0.997, 0.0278, 0.9644], ["Ta", 0.285, 0.5394, 0.7725], ["O", 0.721, 0.3382, 0.6738], ["O", 0.1762, 0.2113, 0.6667], ["O", 0.9302, 0.458, 0.7185], ["Nd", 0.7965, 0.563, 0.951], ["N", 0.8104, 0.1519, 0.9595], ["N", 0.5533, 0.5153, 0.9598], ["N", 0.0665, 0.4693, 0.6552], ["N", 0.4871, 0.9664, 0.6225], ["O", 0.7873, 0.5308, 0.7934], ["O", 0.0514, 0.6639, 0.6063], ["O", 0.3097, 0.1583, 0.9643], ["O", 0.9522, 0.938, 0.6844], ["Nd", 0.4973, 0.8217, 0.7123], ["O", 0.2503, 0.4888, 0.7004], ["Nd", 0.4462, 0.3085, 0.9329], ["O", 0.3501, 0.6918, 0.9588], ["O", 0.9865, 0.2737, 0.6968], ["Nd", 0.5242, 0.6753, 0.9327], ["Nd", 0.7538, 0.4146, 0.8767], ["O", 0.695, 0.5013, 0.7386], ["Nd", 0.8138, 0.0359, 0.7763], ["N", 0.6586, 0.1966, 0.7797], ["Nd", 0.9306, 0.847, 0.8136], ["Nd", 0.1389, 0.0059, 0.933], ["Nd", 0.8478, 0.7854, 0.8846], ["Nd", 0.1642, 0.2446, 0.7158], ["O", 0.0502, 0.791, 0.9056], ["N", 0.2177, 0.7639, 0.8454], ["N", 0.7208, 0.8223, 0.9606], ["Ta", 0.3515, 0.8704, 0.9381], ["O", 0.5095, 0.9817, 0.9645], ["O", 0.4053, 0.4697, 0.7924], ["N", 0.044, 0.9673, 0.8553], ["O", 0.2713, 0.5945, 0.8121], ["O", 0.6419, 0.34, 0.6168], ["Ta", 0.225, 0.7492, 0.802], ["Nd", 0.3324, 0.4713, 0.6504], ["Nd", 0.516, 0.7806, 0.8363], ["O", 0.7355, 0.2259, 0.9033], ["O", 0.1749, 0.3622, 0.9607], ["Nd", 0.7415, 0.1964, 0.7101], ["O", 0.4751, 0.3916, 0.6708], ["N", 0.1907, 0.6457, 0.7658], ["Ta", 0.7873, 0.3628, 0.7995], ["N", 0.2086, 0.3042, 0.8495], ["N", 0.5682, 0.0121, 0.8599], ["N", 0.4249, 0.044, 0.919], ["O", 0.3621, 0.4638, 0.907], ["O", 0.8845, 0.6599, 0.6635], ["Nd", 0.9652, 0.6214, 0.752], ["O", 0.1789, 0.3525, 0.7605], ["Nd", 0.1287, 0.4793, 0.9313], ["O", 0.2036, 0.8515, 0.9607], ["O", 0.6951, 0.8307, 0.8061], ["N", 0.3295, 0.1603, 0.6187], ["Nd", 0.9579, 0.2, 0.6481]]}, "structure_after_r2scan": {"lattice_angstrom": [[9.567, 5.524, 0.0], [-9.567, 5.524, 0.0], [0.0, 0.0, 48.494]], "sites_fractional": [["Ga", 0.0136, 0.5175, 0.5776], ["Ga", 0.1548, 0.8159, 0.5779], ["Ga", 0.0005, 0.0083, 0.58], ["Ga", 0.17, 0.3359, 0.5806], ["Ga", 0.3387, 0.665, 0.5788], ["Ga", 0.3281, 0.163, 0.5807], ["Ga", 0.5009, 0.4974, 0.572], ["Ga", 0.6685, 0.8444, 0.5811], ["Ga", 0.4952, 0.9947, 0.5837], ["Ga", 0.6603, 0.3288, 0.5798], ["Ga", 0.8374, 0.6668, 0.5736], ["Ga", 0.8357, 0.1868, 0.5798], ["N", 0.179, 0.6701, 0.5623], ["N", 0.3263, 0.9919, 0.5676], ["N", 0.1662, 0.168, 0.5654], ["N", 0.3361, 0.4982, 0.5645], ["N", 0.5025, 0.8351, 0.566], ["N", 0.4964, 0.329, 0.5647], ["N", 0.6696, 0.6713, 0.5672], ["N", 0.8353, 0.0114, 0.5672], ["N", 0.6591, 0.1636, 0.5662], ["N", 0.833, 0.4979, 0.5654], ["N", 0.9988, 0.8383, 0.5657], ["N", 0.0086, 0.3456, 0.5654], ["Ga", 0.1685, 0.6671, 0.5237], ["Ga", 0.3336, 0.9988, 0.5267], ["Ga", 0.1671, 0.1674, 0.5258], ["Ga", 0.3309, 0.4994, 0.5245], ["Ga", 0.4999, 0.8346, 0.5261], ["Ga", 0.499, 0.3303, 0.5246], ["Ga", 0.6672, 0.6693, 0.5244], ["Ga", 0.834, 0.0026, 0.5264], ["Ga", 0.6648, 0.1646, 0.5261], ["Ga", 0.8331, 0.4975, 0.5247], ["Ga", 0.0021, 0.8366, 0.5247], ["Ga", 0.0016, 0.3346, 0.5256], ["N", 0.0, 0.5, 0.5118], ["N", 0.1667, 0.8333, 0.5118], ["N", 0.0, 0.0, 0.5118], ["N", 0.1667, 0.3333, 0.5118], ["N", 0.3333, 0.6667, 0.5118], ["N", 0.3333, 0.1667, 0.5118], ["N", 0.5, 0.5, 0.5118], ["N", 0.6667, 0.8333, 0.5118], ["N", 0.5, 0.0, 0.5118], ["N", 0.6667, 0.3333, 0.5118], ["N", 0.8333, 0.6667, 0.5118], ["N", 0.8333, 0.1667, 0.5118], ["Ga", 0.0, 0.5, 0.4715], ["Ga", 0.1667, 0.8333, 0.4715], ["Ga", 0.0, 0.0, 0.4715], ["Ga", 0.1667, 0.3333, 0.4715], ["Ga", 0.3333, 0.6667, 0.4715], ["Ga", 0.3333, 0.1667, 0.4715], ["Ga", 0.5, 0.5, 0.4715], ["Ga", 0.6667, 0.8333, 0.4715], ["Ga", 0.5, 0.0, 0.4715], ["Ga", 0.6667, 0.3333, 0.4715], ["Ga", 0.8333, 0.6667, 0.4715], ["Ga", 0.8333, 0.1667, 0.4715], ["N", 0.1667, 0.6667, 0.4583], ["N", 0.3333, 1.0, 0.4583], ["N", 0.1667, 0.1667, 0.4583], ["N", 0.3333, 0.5, 0.4583], ["N", 0.5, 0.8333, 0.4583], ["N", 0.5, 0.3333, 0.4583], ["N", 0.6667, 0.6667, 0.4583], ["N", 0.8333, 1.0, 0.4583], ["N", 0.6667, 0.1667, 0.4583], ["N", 0.8333, 0.5, 0.4583], ["N", 0.0, 0.8333, 0.4583], ["N", 1.0, 0.3333, 0.4583], ["Ga", 0.1667, 0.6667, 0.4179], ["Ga", 0.3333, 1.0, 0.4179], ["Ga", 0.1667, 0.1667, 0.4179], ["Ga", 0.3333, 0.5, 0.4179], ["Ga", 0.5, 0.8333, 0.4179], ["Ga", 0.5, 0.3333, 0.4179], ["Ga", 0.6667, 0.6667, 0.4179], ["Ga", 0.8333, 1.0, 0.4179], ["Ga", 0.6667, 0.1667, 0.4179], ["Ga", 0.8333, 0.5, 0.4179], ["Ga", 0.0, 0.8333, 0.4179], ["Ga", 1.0, 0.3333, 0.4179], ["N", 0.0, 0.5, 0.4047], ["N", 0.1667, 0.8333, 0.4047], ["N", 0.0, 0.0, 0.4047], ["N", 0.1667, 0.3333, 0.4047], ["N", 0.3333, 0.6667, 0.4047], ["N", 0.3333, 0.1667, 0.4047], ["N", 0.5, 0.5, 0.4047], ["N", 0.6667, 0.8333, 0.4047], ["N", 0.5, 0.0, 0.4047], ["N", 0.6667, 0.3333, 0.4047], ["N", 0.8333, 0.6667, 0.4047], ["N", 0.8333, 0.1667, 0.4047], ["Ga", 0.0, 0.5, 0.3644], ["Ga", 0.1667, 0.8333, 0.3644], ["Ga", 0.0, 0.0, 0.3644], ["Ga", 0.1667, 0.3333, 0.3644], ["Ga", 0.3333, 0.6667, 0.3644], ["Ga", 0.3333, 0.1667, 0.3644], ["Ga", 0.5, 0.5, 0.3644], ["Ga", 0.6667, 0.8333, 0.3644], ["Ga", 0.5, 0.0, 0.3644], ["Ga", 0.6667, 0.3333, 0.3644], ["Ga", 0.8333, 0.6667, 0.3644], ["Ga", 0.8333, 0.1667, 0.3644], ["N", 0.1667, 0.6667, 0.3512], ["N", 0.3333, 1.0, 0.3512], ["N", 0.1667, 0.1667, 0.3512], ["N", 0.3333, 0.5, 0.3512], ["N", 0.5, 0.8333, 0.3512], ["N", 0.5, 0.3333, 0.3512], ["N", 0.6667, 0.6667, 0.3512], ["N", 0.8333, 1.0, 0.3512], ["N", 0.6667, 0.1667, 0.3512], ["N", 0.8333, 0.5, 0.3512], ["N", 0.0, 0.8333, 0.3512], ["N", 1.0, 0.3333, 0.3512], ["H", 0.3333, 1.0, 0.3301], ["H", 0.1667, 0.1667, 0.3301], ["H", 0.3333, 0.5, 0.3301], ["H", 0.5, 0.8333, 0.3301], ["H", 0.6667, 0.6667, 0.3301], ["H", 0.6667, 0.1667, 0.3301], ["H", 0.8333, 0.5, 0.3301], ["H", 0.0, 0.8333, 0.3301], ["H", 1.0, 0.3333, 0.3301], ["Ga", 0.9965, 0.501, 0.998], ["Ga", 0.1724, 0.8343, 0.9991], ["Ga", 0.999, 0.0082, 0.001], ["Ga", 0.1658, 0.3354, 0.9972], ["Ga", 0.3365, 0.6664, 0.9979], ["Ga", 0.3275, 0.1654, 0.0003], ["Ga", 0.4996, 0.497, 0.9976], ["Ga", 0.6744, 0.8296, 0.9979], ["Ga", 0.5011, 0.9962, 0.0029], ["Ga", 0.6548, 0.3219, 0.9972], ["Ga", 0.8342, 0.6709, 0.0119], ["Ga", 0.8314, 0.167, 0.9983], ["N", 0.168, 0.6664, 0.0119], ["N", 0.3333, 0.9993, 0.0136], ["N", 0.1648, 0.1711, 0.0139], ["N", 0.3349, 0.5012, 0.0121], ["N", 0.5042, 0.8287, 0.0127], ["N", 0.4973, 0.3299, 0.013], ["N", 0.664, 0.6646, 0.0151], ["N", 0.8302, 0.0007, 0.0138], ["N", 0.6661, 0.167, 0.0134], ["N", 0.8263, 0.4962, 0.0125], ["N", 0.0061, 0.8386, 0.0125], ["N", 0.9968, 0.3351, 0.012], ["Ga", 0.1676, 0.6662, 0.0526], ["Ga", 0.3337, 0.0009, 0.0536], ["Ga", 0.1672, 0.169, 0.0534], ["Ga", 0.3331, 0.4998, 0.0523], ["Ga", 0.5004, 0.8315, 0.053], ["Ga", 0.5001, 0.3333, 0.0528], ["Ga", 0.6617, 0.6663, 0.0548], ["Ga", 0.8319, 0.0003, 0.0533], ["Ga", 0.6675, 0.1674, 0.0533], ["Ga", 0.8321, 0.4947, 0.0539], ["Ga", 0.0051, 0.8383, 0.0545], ["Ga", 0.0, 0.3328, 0.0523], ["N", 0.0, 0.5, 0.0668], ["N", 0.1667, 0.8333, 0.0668], ["N", 0.0, 0.0, 0.0668], ["N", 0.1667, 0.3333, 0.0668], ["N", 0.3333, 0.6667, 0.0668], ["N", 0.3333, 0.1667, 0.0668], ["N", 0.5, 0.5, 0.0668], ["N", 0.6667, 0.8333, 0.0668], ["N", 0.5, 0.0, 0.0668], ["N", 0.6667, 0.3333, 0.0668], ["N", 0.8333, 0.6667, 0.0668], ["N", 0.8333, 0.1667, 0.0668], ["Ga", 0.0, 0.5, 0.1071], ["Ga", 0.1667, 0.8333, 0.1071], ["Ga", 0.0, 0.0, 0.1071], ["Ga", 0.1667, 0.3333, 0.1071], ["Ga", 0.3333, 0.6667, 0.1071], ["Ga", 0.3333, 0.1667, 0.1071], ["Ga", 0.5, 0.5, 0.1071], ["Ga", 0.6667, 0.8333, 0.1071], ["Ga", 0.5, 0.0, 0.1071], ["Ga", 0.6667, 0.3333, 0.1071], ["Ga", 0.8333, 0.6667, 0.1071], ["Ga", 0.8333, 0.1667, 0.1071], ["N", 0.1667, 0.6667, 0.1203], ["N", 0.3333, 1.0, 0.1203], ["N", 0.1667, 0.1667, 0.1203], ["N", 0.3333, 0.5, 0.1203], ["N", 0.5, 0.8333, 0.1203], ["N", 0.5, 0.3333, 0.1203], ["N", 0.6667, 0.6667, 0.1203], ["N", 0.8333, 1.0, 0.1203], ["N", 0.6667, 0.1667, 0.1203], ["N", 0.8333, 0.5, 0.1203], ["N", 0.0, 0.8333, 0.1203], ["N", 1.0, 0.3333, 0.1203], ["Ga", 0.1667, 0.6667, 0.1607], ["Ga", 0.3333, 1.0, 0.1607], ["Ga", 0.1667, 0.1667, 0.1607], ["Ga", 0.3333, 0.5, 0.1607], ["Ga", 0.5, 0.8333, 0.1607], ["Ga", 0.5, 0.3333, 0.1607], ["Ga", 0.6667, 0.6667, 0.1607], ["Ga", 0.8333, 1.0, 0.1607], ["Ga", 0.6667, 0.1667, 0.1607], ["Ga", 0.8333, 0.5, 0.1607], ["Ga", 0.0, 0.8333, 0.1607], ["Ga", 1.0, 0.3333, 0.1607], ["N", 0.0, 0.5, 0.1739], ["N", 0.1667, 0.8333, 0.1739], ["N", 0.0, 0.0, 0.1739], ["N", 0.1667, 0.3333, 0.1739], ["N", 0.3333, 0.6667, 0.1739], ["N", 0.3333, 0.1667, 0.1739], ["N", 0.5, 0.5, 0.1739], ["N", 0.6667, 0.8333, 0.1739], ["N", 0.5, 0.0, 0.1739], ["N", 0.6667, 0.3333, 0.1739], ["N", 0.8333, 0.6667, 0.1739], ["N", 0.8333, 0.1667, 0.1739], ["Ga", 0.0, 0.5, 0.2142], ["Ga", 0.1667, 0.8333, 0.2142], ["Ga", 0.0, 0.0, 0.2142], ["Ga", 0.1667, 0.3333, 0.2142], ["Ga", 0.3333, 0.6667, 0.2142], ["Ga", 0.3333, 0.1667, 0.2142], ["Ga", 0.5, 0.5, 0.2142], ["Ga", 0.6667, 0.8333, 0.2142], ["Ga", 0.5, 0.0, 0.2142], ["Ga", 0.6667, 0.3333, 0.2142], ["Ga", 0.8333, 0.6667, 0.2142], ["Ga", 0.8333, 0.1667, 0.2142], ["N", 0.1667, 0.6667, 0.2274], ["N", 0.3333, 1.0, 0.2274], ["N", 0.1667, 0.1667, 0.2274], ["N", 0.3333, 0.5, 0.2274], ["N", 0.5, 0.8333, 0.2274], ["N", 0.5, 0.3333, 0.2274], ["N", 0.6667, 0.6667, 0.2274], ["N", 0.8333, 1.0, 0.2274], ["N", 0.6667, 0.1667, 0.2274], ["N", 0.8333, 0.5, 0.2274], ["N", 0.0, 0.8333, 0.2274], ["N", 1.0, 0.3333, 0.2274], ["H", 0.3333, 1.0, 0.2485], ["H", 0.1667, 0.1667, 0.2485], ["H", 0.3333, 0.5, 0.2485], ["H", 0.5, 0.8333, 0.2485], ["H", 0.6667, 0.6667, 0.2485], ["H", 0.6667, 0.1667, 0.2485], ["H", 0.8333, 0.5, 0.2485], ["H", 0.0, 0.8333, 0.2485], ["H", 1.0, 0.3333, 0.2485], ["O", 0.7649, 0.0548, 0.6651], ["O", 0.2555, 0.7328, 0.9088], ["O", 0.0058, 0.0127, 0.6185], ["N", 0.1923, 0.937, 0.6598], ["O", 0.8565, 0.2725, 0.6137], ["Nd", 0.5071, 0.1883, 0.6511], ["O", 0.7089, 0.5738, 0.91], ["Ta", 0.0814, 0.4943, 0.6947], ["O", 0.9786, 0.5313, 0.9613], ["O", 0.3226, 0.1113, 0.7708], ["N", 0.4564, 0.7543, 0.6646], ["O", 0.6683, 0.8557, 0.6185], ["O", 0.6488, 0.9861, 0.735], ["Ta", 0.081, 0.6749, 0.8792], ["O", 0.1763, 0.326, 0.6176], ["O", 0.0449, 0.7529, 0.7947], ["Ta", 0.3594, 0.3875, 0.8726], ["Ta", 0.5926, 0.9216, 0.6466], ["Ta", 0.6964, 0.0243, 0.8806], ["O", 0.154, 0.7059, 0.6919], ["O", 0.6856, 0.7543, 0.7078], ["N", 0.372, 0.8811, 0.8009], ["N", 0.6497, 0.3077, 0.9567], ["Nd", 0.2247, 0.2179, 0.7998], ["O", 0.9004, 0.6349, 0.8626], ["Ta", 0.8613, 0.8678, 0.7244], ["O", 0.4653, 0.5572, 0.8552], ["Ta", 0.6407, 0.1422, 0.9396], ["Nd", 0.0392, 0.4024, 0.8434], ["O", 0.6828, 0.8521, 0.8683], ["Nd", 0.368, 0.0664, 0.8705], ["O", 0.9273, 0.0588, 0.7356], ["O", 0.9372, 0.3885, 0.7965], ["N", 0.9665, 0.7676, 0.7237], ["O", 0.4938, 0.3188, 0.8771], ["N", 0.2287, 0.1713, 0.8954], ["Ta", 0.1676, 0.0786, 0.6415], ["Nd", 0.8612, 0.4737, 0.6373], ["O", 0.3182, 0.6306, 0.6149], ["O", 0.3854, 0.1496, 0.8249], ["O", 0.9854, 0.0643, 0.7956], ["Ta", 0.0421, 0.8071, 0.6859], ["N", 0.0033, 0.4845, 0.8894], ["Nd", 0.6029, 0.5859, 0.7719], ["Ta", 0.0546, 0.1202, 0.8739], ["N", 0.9271, 0.0066, 0.9083], ["N", 0.6331, 0.9451, 0.9201], ["O", 0.8916, 0.1597, 0.8655], ["O", 0.8095, 0.8138, 0.7625], ["Ta", 0.432, 0.0751, 0.7944], ["O", 0.4369, 0.6362, 0.7506], ["O", 0.5285, 0.032, 0.6819], ["Nd", 0.6861, 0.527, 0.694], ["Ta", 0.8143, 0.9892, 0.9414], ["Nd", 0.2518, 0.7518, 0.6445], ["O", 0.7758, 0.3296, 0.8425], ["O", 0.9868, 0.0242, 0.964], ["Ta", 0.2703, 0.5216, 0.7706], ["O", 0.718, 0.3431, 0.6734], ["O", 0.182, 0.2197, 0.6669], ["O", 0.9228, 0.456, 0.7174], ["Nd", 0.7744, 0.5709, 0.952], ["N", 0.7999, 0.145, 0.9594], ["N", 0.5381, 0.5111, 0.9602], ["N", 0.07, 0.4823, 0.6559], ["N", 0.4875, 0.9798, 0.6228], ["O", 0.7492, 0.5093, 0.7953], ["O", 0.0431, 0.663, 0.6067], ["O", 0.2995, 0.1583, 0.9635], ["O", 0.9925, 0.9569, 0.6909], ["Nd", 0.4839, 0.7941, 0.713], ["O", 0.2486, 0.4879, 0.7012], ["Nd", 0.4335, 0.3096, 0.9325], ["O", 0.3455, 0.69, 0.9585], ["O", 0.983, 0.2773, 0.6947], ["Nd", 0.5165, 0.6735, 0.9319], ["Nd", 0.7488, 0.4149, 0.8823], ["O", 0.6826, 0.5005, 0.7393], ["Nd", 0.7704, 0.0168, 0.7756], ["N", 0.6335, 0.174, 0.7877], ["Nd", 0.9118, 0.8507, 0.8108], ["Nd", 0.1286, 0.0049, 0.9321], ["Nd", 0.8424, 0.7842, 0.8838], ["Nd", 0.1292, 0.2216, 0.715], ["O", 0.052, 0.8046, 0.9042], ["N", 0.1672, 0.6836, 0.8444], ["N", 0.7203, 0.8101, 0.9604], ["Ta", 0.3474, 0.8742, 0.9374], ["O", 0.5004, 0.9835, 0.9649], ["O", 0.3865, 0.4442, 0.7902], ["N", 0.0247, 0.9659, 0.8533], ["O", 0.2604, 0.5725, 0.8095], ["O", 0.6477, 0.3576, 0.616], ["Ta", 0.1937, 0.7158, 0.8018], ["Nd", 0.3376, 0.4833, 0.6528], ["Nd", 0.4927, 0.77, 0.8362], ["O", 0.7115, 0.2059, 0.9034], ["O", 0.1652, 0.3627, 0.9608], ["Nd", 0.7365, 0.1731, 0.7036], ["O", 0.4908, 0.4191, 0.6686], ["N", 0.1683, 0.6222, 0.7648], ["Ta", 0.7593, 0.3493, 0.805], ["N", 0.1862, 0.3008, 0.8502], ["N", 0.5405, 0.9932, 0.8606], ["N", 0.4119, 0.0475, 0.9198], ["O", 0.3545, 0.4646, 0.9074], ["O", 0.8952, 0.6675, 0.6654], ["Nd", 0.9316, 0.5922, 0.7545], ["O", 0.1634, 0.3338, 0.7583], ["Nd", 0.1259, 0.4967, 0.9335], ["O", 0.1974, 0.8537, 0.9602], ["O", 0.6718, 0.8197, 0.8059], ["N", 0.3221, 0.1576, 0.6187], ["Nd", 0.9768, 0.2269, 0.6465]]}, "definitions": "The barrier for holes is the channel's valence edge less the insulator's, and that for electrons is the insulator's conduction edge less the channel's. By our own rule, the glass's valence edge passes over one filled level for every 20 anions, which in oxides usually puts it 0.2 to 0.7 eV under the highest, and with nitrogen can put it further. Its conduction edge passes over up to as many empty levels that are spread over fewer than ten atoms.", "run_times": ["r²SCAN and HSE06 on the channel's crystal in our DFT code (4 atoms): 11 s on 16 vCPUs (Intel Xeon).", "melt, quench and vibrations of the glass with PET-MAD, 6 runs (93 atoms): 1,713 to 1,900 s each on 4 vCPUs (AMD EPYC).", "r²SCAN relaxation of the glass in our DFT code, 6 runs (93 atoms): 199 to 787 s each on 16 vCPUs (AMD EPYC, Intel Xeon).", "levels of the glass in our DFT code, once with HSE06 and twice with dielectric-dependent PBE0, 6 runs (93 atoms): 204 to 430 s each on 16 vCPUs (AMD EPYC, Intel Xeon).", "melt and quench of the insulator on the channel with PET-MAD, 10 runs (282 atoms): 1,299 to 1,952 s each on 16 vCPUs (AMD EPYC).", "r²SCAN relaxation of the stack in our DFT code, 10 runs (372 atoms): 650 to 1,608 s each on 16 vCPUs (AMD EPYC, Intel Xeon)."]}